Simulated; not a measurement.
{"formula": "CuCrTiSe4", "space_group": "Imma", "property": "magnetic moments under pressure", "method": {"name": "r²SCAN, from cells of slightly less and more volume with the shape and atoms relaxed, at 0 K", "program": "dft", "known_error": "In our tests of r²SCAN on three strongly magnetic metals, the net moment's fall with pressure was within 12% of the measured one in two of them, but three times too small in YFe₂, and in 29 crystals whose d ln m/d ln V was 1 or more, another meta-GGA found no magnetic order in half, and typically differed by a factor of two in the rest."}, "notes": ["The remaining notes are on the crystal's structure and ground state.", "r²SCAN can give a metal moments that are too large, or that the real one lacks, and can choose the wrong order."], "caution": "The crystal's structure or ground state is in some doubt; see the notes after the results.", "structure": {"cell": {"a": 7.321, "b": 7.491, "c": 10.461}, "sites": [["Cu", "4e", 0, 0.25, 0.6251], ["Cr", "4a", 0, 0, 0], ["Ti", "4c", 0.25, 0.25, 0.25], ["Se", "8h", 0, 0.0096, 0.2441], ["Se", "8i", 0.2354, 0.25, 0.0057]], "relaxed_in": "r²SCAN", "starting_structure": "a calculated one from the Materials Project"}, "values": {"log_moment_slope_with_log_volume": 0.49, "hydrostatic_bulk_modulus_GPa": 80.1}, "ground_state": {"method": "r²SCAN", "program": "dft", "energy_above_hull_meV_per_atom": 0, "magnetic_order": "antiferromagnetic"}, "notes_on_the_results": {"notes": ["With 2% less and more volume (steps of 0.02 in ln V), and the shape and atoms relaxed, in the same magnetic order, the pressure changes by +1.68 and −1.53 GPa, which is a bulk modulus of 80.1 GPa. Each 1% of volume changes a by 0.35%, b by 0.31% and c by 0.34%.", "The integral of the spin density's size, which is 0.52 μB per atom, changes by −0.98% when squeezed and by +0.99% when stretched, so d ln m/d ln V is 0.49.", "The remaining notes are on the crystal's structure and ground state.", "The ground state's bands, in r²SCAN, touch or overlap only slightly, and that functional can close a real gap."]}, "run_times": {"this_property": ["r²SCAN relaxation in a fixed cell, 6 runs (28 atoms, 150 k-points, spin-polarised): from 87 s (2 steps) to 3.0 min (4 steps) on 16 vCPUs (AMD EPYC), summing to 13 min."]}}